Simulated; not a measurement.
{"material": "amorphous Si₆₉Al₃₁ oxide", "nominal_atomic_percent": {"Al": 10.9, "O": 64.85, "Si": 24.25}, "how_its_cells_were_made": "The learned potential PET-MAD-S 1.6 cooled 6 melts of about 99 atoms (starting temperature 3900 to 4500 K) at 87 to 98 K/ps, with its pressure corrected to DFT's, to 45% of their starting temperature, and then to 300 K in a few ps. VASP, in r²SCAN+rVV10 without spin, then relaxed each glass's atoms and volume at 0 K. Springs kept the hot anions from pairing. So fast a quench leaves more disorder than a real glass has, and the composition may really crystallise or unmix.", "cell": "Number 3 of 6. One cell's values scatter about the glass's.", "atoms_in_the_cell": {"Al": 10, "O": 63, "Si": 24}, "structure": {"method": "A learned potential's quench, last relaxed in r²SCAN+rVV10 by our DFT code.", "cubic_cell_side_angstrom": 11.139, "positions_angstrom": {"Al": [[1.8, 6.85, 5.34], [9.68, 9.74, 7.11], [1.58, 5.29, 9.6], [3.46, 3.09, 8.12], [8.06, 4.13, 1.15], [6.98, 7.45, 0.65], [10.41, 2.99, 0.88], [3.85, 0.9, 9.85], [5.75, 5.3, 0.09], [8.04, 1.7, 2.57]], "O": [[2.06, 7.57, 7.2], [4.33, 1.06, 8.13], [9.04, 2.54, 6.84], [8.59, 10.89, 10.67], [6.48, 8.77, 1.9], [7.34, 1.66, 9.29], [2.41, 0.55, 2.18], [7.16, 5.77, 1.12], [0.33, 2.38, 2.61], [3.89, 9.49, 1.87], [0.71, 0.04, 9.83], [3.17, 5.88, 4.95], [1.4, 9.7, 0.89], [9.02, 6.72, 4.18], [7.23, 3.84, 5.33], [5.32, 3.51, 8.77], [3.14, 10.08, 7.17], [6.2, 10.36, 9.42], [7.17, 3.33, 2.71], [10.18, 0.15, 6.58], [4.46, 8.06, 6.24], [10.93, 8.84, 7.85], [8.02, 8.28, 10.74], [5.17, 7.27, 0.6], [6.78, 7.16, 5.4], [0.09, 2.3, 5.4], [2.48, 1.98, 9.36], [3.33, 10.82, 10.87], [2.21, 8.54, 4.98], [0.22, 2.49, 10.68], [0.21, 1.99, 8.06], [3.97, 0.66, 5.45], [5.2, 2.56, 4.28], [8.95, 9.53, 1.71], [3.57, 3.05, 6.4], [2.5, 3.02, 1.39], [5.4, 5.75, 7.14], [9.73, 4.56, 0.97], [4.54, 7.4, 3.22], [3.06, 5.37, 2.43], [9.35, 5.11, 6.23], [2.66, 4.53, 8.58], [8.82, 2.24, 1.12], [5.77, 10.44, 6.81], [10.49, 9.09, 10.68], [7.54, 4.4, 7.92], [7.17, 0.19, 2.58], [1.69, 8.69, 9.57], [5.11, 1.71, 10.68], [6.84, 3.71, 10.95], [8.87, 8.54, 6.22], [8.14, 10.34, 8.11], [9.21, 1.74, 3.84], [5.43, 5.07, 3.72], [6.1, 5.91, 9.64], [0.49, 6.42, 8.92], [1.74, 5.21, 0.14], [2.59, 2.42, 4.01], [7.82, 9.15, 4.03], [6.47, 8.1, 7.85], [10.15, 4.25, 3.91], [0.28, 6.24, 5.12], [4.3, 4.49, 0.31]], "Si": [[8.17, 7.88, 4.96], [3.81, 2.24, 5.06], [2.0, 2.06, 2.56], [4.86, 8.23, 1.9], [6.18, 2.61, 9.97], [4.31, 0.04, 6.88], [2.9, 4.56, 1.05], [0.85, 1.62, 9.5], [10.01, 5.59, 4.83], [0.84, 9.71, 10.51], [6.1, 4.98, 8.37], [2.79, 10.46, 1.19], [7.62, 9.81, 2.61], [0.9, 7.86, 8.4], [6.58, 9.67, 7.97], [10.49, 2.67, 4.0], [6.27, 3.74, 4.04], [10.44, 1.7, 6.72], [9.05, 9.41, 0.1], [5.76, 7.24, 6.63], [4.03, 5.89, 3.62], [8.29, 3.94, 6.56], [2.99, 8.7, 6.36], [7.6, 0.09, 9.49]]}}, "density": {"method": "The volume that VASP's r²SCAN+rVV10 gave after the learned potential's quench.", "known_error": "It was 4% from the measured density (root mean square) in 45 oxide glasses and dense films.", "g_per_cm3": 2.35}, "thermal_conductivity": {"method": "Calculated by the harmonic theory of Allen and Feldman, in r²SCAN+rVV10 without spin, by our plane-wave PAW DFT code. That relaxed the cell's atoms again at its volume, to 0.003 eV/Å, and found its force constants by perturbation theory, at 500 eV and Γ. They were interpolated to 4×4×4 wavevectors, with the long-ranged forces of the Born charges. A mode's diffusivity sums its couplings to the others by the heat flux, and we gave that sum's delta function a Gaussian's standard deviation of 1.5 meV, which is four spacings of the lower half of the modes. The modes have Bose–Einstein statistics, and the structure is frozen at every temperature. Anharmonicity, the long free paths of sound waves, any electrons' heat and a film's interfaces are left out.", "known_error": "It usually reads low, and it failed its check on films. For about 55 bulk oxide glasses at room temperature, it gave a median 0.8 of the measured value, and 0.65 to 1.1 for eight in ten. About a quarter of those were measured as diffusivities, which we multiplied by our own heat capacities. For 19 oxide and nitride films the median was 0.8 too, but that range was 0.5 to 1.6, and it predicted the changes between one laboratory's films no better than assuming none. In–Zn and In–Ga–Zn oxides read 0.45 to 0.75, and no oxide of Hf or Zr could be checked. Other temperatures are nearly unchecked, and the cold values can be much lower still, as Si₃N₄'s was at 100 K.", "at_300_k_w_per_m_k": 1.0, "along_x_y_and_z_at_300_k_w_per_m_k": [1.07, 1.03, 0.893], "by_temperature_w_per_m_k": {"100 K": 0.492, "150 K": 0.692, "200 K": 0.83, "250 K": 0.927, "300 K": 1.0, "400 K": 1.1, "500 K": 1.16, "600 K": 1.2}}, "dielectric_response": {"method": "Perturbation theory in r²SCAN+rVV10 by our DFT code, on a shifted 2×2×2 mesh, with the ions' part from the harmonic modes at Γ. One soft mode can dominate that part in a cell.", "known_error": "These weren't themselves checked against measurements. In 356 oxide cells both constants were a median 2% above those of a method in VASP, whose static constant erred by about 25% against measured oxides. That one was 1.6 to 1.8 times too high for five of nine films with much La or Zr, and only 0.4 to 0.6 of the four highest measured constants, those of Nb₂O₅, SrTa₂O₆, LaLuO₃ and a bismuth borate.", "electronic_dielectric_constant": 2.26, "static_dielectric_constant": 4.67, "mean_born_charges_e": {"Al": 2.63, "O": -1.63, "Si": 3.19}}, "run_times": ["r²SCAN+rVV10 relaxation, perturbation theory with a field and Allen–Feldman sums in our DFT code (97 atoms): 360 s on 16 vCPUs (AMD EPYC)."]}